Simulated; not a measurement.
{"formula": "PuPt3", "space_group": "Pm-3m", "property": "optical response and colour of a metal", "method": {"name": "r²SCAN", "program": "dft", "known_error": "In our tests on 21 metals, its reflectance near 633 nm missed the measured one by 4 percentage points in the median, but by 19 to 28 in copper, TiN and AuAl₂, and in an earlier test by 38 in VN."}, "notes": ["The spectrum is that of independent particles, without local fields or spin–orbit coupling. The free electrons' damping isn't calculated, but taken as 0.1 eV. The transitions between bands are smeared by 0.1 eV, and their lifetimes, which would smooth peaks and dips, are left out.", "A reflectance is a flat surface's at normal incidence, and the colour is that of its mirror reflection in daylight. They and ε are means over polarisations. The film is free-standing and has that mean ε, and the sunlight is AM1.5G. The sphere is far smaller than the wavelength, and a value for a range is a mean over photon energy.", "These are the figures of the magnetic order that is given, and can change much with that order. The plasma energy and colour can be far off if the moments are false. Correlation, which makes the electrons of a narrow f band heavier, is left out, so the real plasma energies are probably lower. r²SCAN misplaces the f levels of Pu, so the transitions from or to them are unreliable.", "The lowest plasmon is taken as the first energy at which ε₁ rises through zero with an ε₂ under 2, or under 5 if that zero is sharp. The strongest peak of energy loss can lie far higher. Over 8 eV ε₁ often grazes zero, so the plasmon can be many eV wide, and another zero could have counted. Its energy hasn't been tested against measurement.", "The remaining notes are on the crystal's structure and ground state.", "A partly filled 5f shell has several states in r²SCAN, and a calculation can end in one that is up to 0.1 eV per atom above the lowest, with another gap and another ranking of the magnetic orders. In our tests, r²SCAN's volumes for metals with moments on plutonium ran from 6% too small to 10% too large.", "The ground state's moments on plutonium are the spins alone, without the orbital moments that spin–orbit coupling brings. The real moments on plutonium, and their order, may be quite different, and in many such metals they vanish.", "DFT can miss strong correlation in the 5f bands of plutonium, so the real states at the Fermi level may be quite different.", "r²SCAN can give a metal moments that are too large, or that the real one lacks, and can choose the wrong order."], "caution": "The crystal's structure or ground state is in some doubt; see the notes after the results.", "values": {"unscreened_plasma_energy_of_free_electrons_eV": 3.95, "lowest_plasmon_eV": 13.96, "interband_onset_eV": null, "reflectance_percent": {"450 nm": 58, "550 nm": 58, "633 nm": 55, "650 nm": 54}, "permittivity_at_633_nm": {"ε1": 29, "ε2": 26}, "interband_ε2": {"0.5 eV": 10, "0.75 eV": 5.4, "1 eV": 4.5, "1.25 eV": 4.9, "1.5 eV": 8.2, "2 eV": 27, "3 eV": 28, "5 eV": 12}, "colour_CIELAB": {"L*": 81, "a*": -3, "b*": -1, "C*": 3}, "sunlight_absorbed_by_an_opaque_piece_percent": 48, "daylight_through_a_10_nm_film_percent": 11, "absorption_of_a_small_sphere_in_water_um2_per_um3": {"400 to 700 nm": 6.6, "700 to 1350 nm": 2.4}, "mean_interband_ε2_from_800_to_2500_nm": 5.9}, "structure": {"cell": {"a": 4.139}, "sites": [["Pu", "1a", 0, 0, 0], ["Pt", "3c", 0, 0.5, 0.5]], "relaxed_in": "r²SCAN", "starting_structure": "a measured one from the Crystallography Open Database"}, "ground_state": {"method": "r²SCAN", "program": "dft", "energy_above_hull_meV_per_atom": 0, "magnetic_order": "ferromagnetic"}, "notes_on_the_results": {"notes": ["The mean ε₁ first rises through zero at 0.87 eV, but with an ε₂ of 7.2 that is too damped to count as a plasmon. The lowest zero that is sharp, or has little loss, is the plasmon at 13.96 eV.", "Up to 8 eV, the mean ε₂ of the transitions between bands has a local peak of 38 at 2.4 eV. It is already over 1 at 0.3 eV, the lowest energy that is looked at, so no onset is given. A clear window, in which it stays under 1 just above the plasmon, is looked for only where the plasmon lies under 5 eV.", "Between 0.5 and 5 eV, a small sphere of it in water absorbs with its most prominent peak at 0.84 eV, where its cross-section for each volume is 12 μm² per μm³ and ε is −2.2 + 7.6i. By 5 eV that cross-section has risen further, to 45. The sphere's plasmon needs ε₁ near −3.5 and a small ε₂.", "The remaining notes are on the crystal's structure and ground state.", "Learned potentials relaxed some other structures of this formula and put them higher, and DFT didn't calculate them, so one may still be lower."]}, "run_times": {"this_property": ["r²SCAN single point with independent-particle optics (4 atoms, 3,456 k-points, 49 empty bands, spin-polarised): 17 min on 4 vCPUs (AMD EPYC)."]}}